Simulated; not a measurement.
{"formula": "BiInS3", "space_group": "Ama2", "property": "infrared spectrum", "method": {"name": "r²SCAN+rVV10, from the harmonic vibrations at Γ and the Born charges, with the response to a field in r²SCAN", "program": "dft", "known_error": "In our tests of r²SCAN on 200 measured infrared and Raman lines of 41 crystals, half of the frequencies were within 1.6% and nine in ten within 7%, soft ones worst, but no intensity was compared with a measurement."}, "notes": ["By symmetry, the optical modes are 5A2, seen in Raman spectra alone; and 9A1 + 4B1 + 9B2, seen in both Raman and infrared spectra.", "Only a few kinds of bond are examined in naming a mode's motion, so it may also stretch others.", "The lines are at their harmonic, transverse frequencies. Stability away from Γ wasn't calculated. Intensities are areas, averaged over directions and for a mole of the formula as it's written. A relative one has the largest as 100, and is null where symmetry forbids the line. Brackets give the direction of the field that is absorbed. Only the main shares of the kinetic energy are given.", "r²SCAN can greatly overstate the polar distortion of a salt of Pb or Bi, and the frequencies and the static permittivity may then be well off.", "The values leave out spin–orbit coupling."], "caution": "Some of these results are doubtful; see the notes after them.", "values": {"infrared_active_lines": 22, "strongest_line_cm-1": 146, "its_intensity_km_per_mol": 602, "total_intensity_km_per_mol": 2495, "highest_polar_longitudinal_frequency_cm-1": 299, "lines": [{"frequency_cm-1": 19, "symmetry": "B2 (∥ b)", "relative_intensity": 0, "raman_active": true, "kinetic_energy": "Bi 44%, In 40%, S 17%"}, {"frequency_cm-1": 36, "symmetry": "A1 (∥ c)", "relative_intensity": 0, "raman_active": true, "kinetic_energy": "In 51%, Bi 33%, S 16%"}, {"frequency_cm-1": 42, "symmetry": "A2", "relative_intensity": null, "raman_active": true, "kinetic_energy": "Bi 63%, In 24%"}, {"frequency_cm-1": 62, "symmetry": "A2", "relative_intensity": null, "raman_active": true, "kinetic_energy": "In 55%, Bi 30%, S 15%"}, {"frequency_cm-1": 67, "symmetry": "B1 (∥ a)", "relative_intensity": 0, "raman_active": true, "kinetic_energy": "In 48%, Bi 34%, S 18%"}, {"frequency_cm-1": 74, "symmetry": "B2 (∥ b)", "relative_intensity": 0, "raman_active": true, "kinetic_energy": "In 55%, Bi 39%"}, {"frequency_cm-1": 84, "symmetry": "A1 (∥ c)", "relative_intensity": 1, "raman_active": true, "kinetic_energy": "Bi 57%, S 27%, In 16%"}, {"frequency_cm-1": 100, "symmetry": "B2 (∥ b)", "relative_intensity": 0, "raman_active": true, "kinetic_energy": "Bi 44%, S 30%, In 27%"}, {"frequency_cm-1": 112, "symmetry": "A1 (∥ c)", "relative_intensity": 4, "raman_active": true, "kinetic_energy": "In 40%, Bi 39%, S 21%"}, {"frequency_cm-1": 120, "symmetry": "B1 (∥ a)", "relative_intensity": 98, "raman_active": true, "kinetic_energy": "S 88%", "motion": "stretches Bi–S and In–S"}, {"frequency_cm-1": 146, "symmetry": "A1 (∥ c)", "relative_intensity": 100, "raman_active": true, "kinetic_energy": "S 74%, In 24%", "motion": "stretches Bi–S"}, {"frequency_cm-1": 151, "symmetry": "A2", "relative_intensity": null, "raman_active": true, "kinetic_energy": "S 97%", "motion": "stretches Bi–S and In–S"}, {"frequency_cm-1": 181, "symmetry": "B2 (∥ b)", "relative_intensity": 0, "raman_active": true, "kinetic_energy": "S 86%", "motion": "stretches Bi–S"}, {"frequency_cm-1": 202, "symmetry": "A1 (∥ c)", "relative_intensity": 42, "raman_active": true, "kinetic_energy": "S 81%", "motion": "stretches Bi–S and In–S"}, {"frequency_cm-1": 213, "symmetry": "B1 (∥ a)", "relative_intensity": 88, "raman_active": true, "kinetic_energy": "S 85%", "motion": "stretches In–S and Bi–S"}, {"frequency_cm-1": 227, "symmetry": "A2", "relative_intensity": null, "raman_active": true, "kinetic_energy": "S 88%", "motion": "stretches In–S and Bi–S"}, {"frequency_cm-1": 228, "symmetry": "B2 (∥ b)", "relative_intensity": 0, "raman_active": true, "kinetic_energy": "S 89%", "motion": "stretches Bi–S"}, {"frequency_cm-1": 233, "symmetry": "B1 (∥ a)", "relative_intensity": 7, "raman_active": true, "kinetic_energy": "S 86%", "motion": "stretches In–S"}, {"frequency_cm-1": 236, "symmetry": "A2", "relative_intensity": null, "raman_active": true, "kinetic_energy": "S 87%", "motion": "stretches In–S and Bi–S"}, {"frequency_cm-1": 236, "symmetry": "A1 (∥ c)", "relative_intensity": 21, "raman_active": true, "kinetic_energy": "S 97%", "motion": "stretches Bi–S"}, {"frequency_cm-1": 249, "symmetry": "B2 (∥ b)", "relative_intensity": 2, "raman_active": true, "kinetic_energy": "S 81%, In 18%", "motion": "stretches In–S"}, {"frequency_cm-1": 253, "symmetry": "B2 (∥ b)", "relative_intensity": 39, "raman_active": true, "kinetic_energy": "S 84%", "motion": "stretches Bi–S and In–S"}, {"frequency_cm-1": 259, "symmetry": "A1 (∥ c)", "relative_intensity": 5, "raman_active": true, "kinetic_energy": "S 80%, In 18%", "motion": "stretches In–S"}, {"frequency_cm-1": 277, "symmetry": "B2 (∥ b)", "relative_intensity": 1, "raman_active": true, "kinetic_energy": "S 94%", "motion": "stretches In–S"}, {"frequency_cm-1": 279, "symmetry": "A1 (∥ c)", "relative_intensity": 3, "raman_active": true, "kinetic_energy": "S 94%", "motion": "stretches In–S"}, {"frequency_cm-1": 288, "symmetry": "B2 (∥ b)", "relative_intensity": 3, "raman_active": true, "kinetic_energy": "S 91%", "motion": "stretches Bi–S"}, {"frequency_cm-1": 298, "symmetry": "A1 (∥ c)", "relative_intensity": 0, "raman_active": true, "kinetic_energy": "S 87%", "motion": "stretches Bi–S"}]}, "structure": {"cell": {"a": 3.812, "b": 19.267, "c": 6.848}, "sites": [["Bi", "4b", 0.25, 0.1553, 0], ["In", "4b", 0.25, 0.3554, 0.0147], ["S", "4b", 0.25, 0.0829, 0.3372], ["S", "4b", 0.25, 0.2345, 0.6322], ["S", "4b", 0.25, 0.4224, 0.3378]], "relaxed_in": "r²SCAN+rVV10", "starting_structure": "a calculated one from the Alexandria database"}, "ground_state": {"method": "r²SCAN+rVV10", "program": "dft", "energy_above_hull_meV_per_atom": 69, "magnetic_order": "none"}, "notes_on_the_results": {"notes": ["The second strongest line, at 120 cm⁻¹, is 98% as strong as the strongest, so a small error could make them change places.", "The Born charges, as means over directions and each element's atoms, are 4.07 for Bi, 3.27 for In and −2.45 for S. A line's dipole needn't follow from the mean Born charges, since their principal values run from 2.34 to 5.05 for Bi, from 1.70 to 4.11 for In and from −3.62 to −0.91 for S.", "The lowest vibration at Γ, at 19 cm⁻¹, is too near zero to tell whether the crystal would distort.", "In this method a strain lowers the structure's energy, so it is mechanically unstable, and these values are for it undistorted.", "The remaining notes are on the crystal's structure and ground state.", "The crystal lies 69 meV per atom above another structure of this formula, one built by analogy with a form of InSbS₃, in space group Pnma.", "Spin–orbit coupling narrows the gap in r²SCAN+rVV10 little, if at all. In our tests on such compounds of Pb, Bi or Po, that gap was typically 20 to 30% narrower than HSE06's, which may itself be too wide."]}, "run_times": {"this_property": ["r²SCAN+rVV10 finite-difference Γ-point phonons with their ground state (10 atoms, 60 k-points): 53 s on 16 vCPUs (AMD EPYC).", "r²SCAN DFPT permittivity and Born charges with their ground state (10 atoms, 60 k-points, further k-points of its own for the field's response): 34 s on 16 vCPUs (AMD EPYC).", "Together these used 23 vCPU-minutes."]}}